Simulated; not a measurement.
{"reaction": "FeCp2 + NH3 → FeCp(NH2) + CpH", "what": "Exchange of Cp in bis(cyclopentadienyl)iron with NH3, in the gas", "ligands": {"Cp": "cyclopentadienyl", "NH2": "amido"}, "about": "Each species is calculated as one uncharged molecule in vacuum, in its lowest form found, whatever its form in a real solid, liquid or vapour. Molecules are chosen to fill series, and some have never been made.", "series": ["Exchange of Cp in MCp2 with NH3, in the gas", "Exchange of Cp in FeCp2 with a co-reactant, in the gas"], "method": {"program": "The DFT code, in Gaussian basis sets, with all electrons and scalar relativity (X2C).", "structures": "Shapes, conformers and spins were searched with the learned potential OrbMol-v2. The lowest few of each spin were then relaxed in PBE0-D3(BJ), which also gave the harmonic vibrations. That used x2c-TZVPPall on C and H, and the energies' basis on other atoms.", "energies": "Single points on those structures, each with a search for lower electronic states, in x2c-TZVPPall (quadruple zeta from K on) with added diffuse functions, and with no counterpoise correction. Open shells are unrestricted, and so is a singlet where that lowers it. Each species has the spin that is lowest in ωB97M-V, which is the main method. ωB97M(2) is a double hybrid. Its second-order term can fail badly for a partly filled d shell, above all in the first row.", "CCSD(T)": "On restricted Hartree–Fock orbitals, in x2c-TZVPPall, plus MP2's change on going to x2c-QZVPPall with added diffuse functions. Hf to Hg instead have cc-pwCVTZ-PP and cc-pwCVQZ-PP, with core potentials. The valence is correlated, with any shells just under it, and the rest is frozen. It isn't extrapolated to a complete basis.", "thermal_terms": "An ideal gas at 1 bar, of rigid rotors with PBE0-D3(BJ)'s unscaled harmonic vibrations. The entropy of modes under about 100 cm⁻¹ is damped by Grimme's formula. Only one conformer counts, so entropies and free energies of floppy molecules are rough. All the methods share these terms, and the spin–orbit shift.", "charges_and_bond_orders": "Intrinsic charges and spin populations come from the DFT code's own form of intrinsic atomic orbitals, and bond orders are Wiberg–Mayer indices in similar orbitals.", "spin_orbit_coupling": "Only degenerate radicals' first-order lowering is counted, from their PBE0 orbitals, or for a free atom from the DFT code's built-in PBE atom."}, "check_against_measurements": "This reaction counts as unchecked, as the check had too few cases like it. On 30 measured exchange enthalpies (nearly all the mean, per ligand, of replacing all of a centre's halides, methyls or hydrides with HF or water), ωB97M-V is off by a mean of 5 kJ/mol (11%), and passes the marks that were set beforehand.", "check_of_the_search": "Of 139 random reactions that were searched again, with 2.5 times the effort and other random starts, 0 of 263 species and 2 of 32 saddles came out over 4 kJ/mol lower. The largest fall in a barrier was 41 kJ/mol (13%). The reaction enthalpies moved by a mean of 0.1 kJ/mol (0.04%). That leaves out 1 whose repeat hadn't ended.", "doubts": ["Some of these results are doubtful; see the notes after them."], "products_less_reactants": {"enthalpy_at_298_K_kJ_per_mol": {"ωB97M-V": 159.9, "PBE0-D3(BJ)": 144.2, "r²SCAN-D4": 213.0, "ωB97M(2)": 366.4, "CCSD(T)": 231.5}, "agreement": "The 5 values agree on its sign. They span 222 kJ/mol, or 139% of ωB97M-V's.", "its_parts_kJ_per_mol": {"ωB97M-V electronic energy": 170.7, "spin–orbit shift": 0.0, "PBE0-D3(BJ) zero-point energy": -14.5, "heating to 298 K": 3.7}, "PBE0-D3(BJ)_entropy_at_298_K_J_per_mol_K": 115, "ωB97M-V_Gibbs_energy_at_1_bar_kJ_per_mol": {"298 K": 126, "500 K": 103, "700 K": 81}, "D3(BJ)_dispersion's_part_of_PBE0's_value_kJ_per_mol": 10.1}, "barrier": {"path": "One step, in the reactant's spin, in which one molecule of the co-reactant binds to the centre, and passes a hydrogen to the leaving ligand's donor atom. No other mechanism was searched, and one may be faster. No saddle in the product's spin was searched, nor the crossing to it, so the real rate may be higher or lower by powers of ten. Any complex of the two reactants isn't calculated here. Where a Lewis acid meets a base such as NH3 or H2O, the barrier from their complex can be higher by 100 kJ/mol or more.", "search": "It's the lowest found in 24 tries with the learned potential OrbMol-v2, refined in PBE0-D3(BJ). It was followed downhill to both sides in PBE0-D3(BJ) too.", "check_against_measurements": "This kind of step is unchecked, as the check had no such case. A check on 9 measured activation energies (of β-hydride elimination from alkyls of B, Al and Ga, and of the decay of SiH4, Si2H6 and GeH4) missed its marks, as only 5 gave a saddle in PBE0. With ωB97M-V added for such saddles, 9 of the same cases give one, and ωB97M-V is off by a mean of 10 kJ/mol (6.3%), and most on Si2H6, whose saddle lies under its products. Its changes between like molecules are 83% off, and too few are clear for a verdict.", "notes": ["The saddle is a singlet, and leads to products of that spin or to their complex. Reaching the quintet product needs a change of spin, and a saddle in that spin may lie lower."], "from_the_separate_reactants_to_the_saddle_without_tunnelling": {"enthalpy_at_298_K_kJ_per_mol": {"ωB97M-V": 235.2, "PBE0-D3(BJ)": 213.5, "r²SCAN-D4": 213.5, "ωB97M(2)": 344.6, "CCSD(T)": 282.2}, "agreement": "The 5 values agree on its sign. They span 131 kJ/mol, or 56% of ωB97M-V's.", "its_parts_kJ_per_mol": {"ωB97M-V electronic energy": 247.4, "spin–orbit shift": 0.0, "PBE0-D3(BJ) zero-point energy": -9.7, "heating to 298 K": -2.5}, "PBE0-D3(BJ)_entropy_at_298_K_J_per_mol_K": -114, "ωB97M-V_Gibbs_energy_at_1_bar_kJ_per_mol": {"298 K": 269, "500 K": 293, "700 K": 317}, "D3(BJ)_dispersion's_part_of_PBE0's_value_kJ_per_mol": -9.8}, "saddle_in_PBE0-D3(BJ)": {"imaginary_wavenumber_cm⁻¹": 806, "breaking": [{"bond": "N–H", "length_Å": 1.511, "order": 0.29}, {"bond": "Fe–C", "length_Å": 3.052, "order": 0.03}], "forming": [{"bond": "C–H", "length_Å": 1.243, "order": 0.56}, {"bond": "Fe–N", "length_Å": 1.913, "order": 0.6}], "moving_hydrogen's_intrinsic_charge_e": 0.25, "centre's_intrinsic_charge_e": 0.97, "atoms_Å": "Fe 0.000 0.000 0.000; C -0.857 1.405 -2.571; C 0.292 0.834 -3.255; C 1.361 0.822 -2.417; C 1.005 1.512 -1.195; C -0.328 1.901 -1.297; H -1.625 1.958 -3.102; H 0.248 0.361 -4.227; H 2.324 0.371 -2.613; H 1.722 1.895 -0.484; H -0.838 2.591 -0.640; C 0.925 -1.646 0.896; C -0.259 -1.293 1.601; C -0.089 0.009 2.138; C 1.179 0.471 1.734; C 1.812 -0.548 0.978; H 1.106 -2.577 0.382; H -1.137 -1.909 1.708; H -0.817 0.564 2.709; H 1.586 1.449 1.942; H 2.786 -0.482 0.519; N -1.521 -0.597 -0.994; H -1.359 0.342 -2.168; H -1.702 -1.595 -0.959; H -2.378 -0.151 -0.679"}}, "rates": {"method": "Transition-state theory for this one path, with no tunnelling or recrossing, for a free precursor molecule in 100 Pa of the co-reactant. It's capped where the step or its reverse would outrun the collisions of hard spheres 5 Å across. Where the two bind by over about 90 kJ/mol, most of the precursor can be held as their complex, and reacts more slowly than this. No saddle in the product's spin was searched, nor the crossing to it, so the real rate may be higher or lower by powers of ten. It's the forward rate alone, in the high-pressure limit, so a small molecule at a reactor's pressure can be far slower, and a surface far faster. The rates aren't checked against measurements, and an error of 10 kJ/mol changes one 8-fold at 300 °C. The methods share their entropies, whose error can be tenfold too, and isn't in the spread.", "200 °C": {"log10_of_the_rate_per_s": {"ωB97M-V": -22.0, "PBE0-D3(BJ)": -19.6, "r²SCAN-D4": -19.6, "ωB97M(2)": -34.1, "CCSD(T)": -27.2}, "spread_across_methods_in_powers_of_ten": 14.5, "in_ωB97M-V": {"set_by": "the saddle", "ΔH_kJ_per_mol": 236, "log10_of_the_prefactor_of_exp(−ΔH/RT)_per_s": 4.1}}, "300 °C": {"log10_of_the_rate_per_s": {"ωB97M-V": -17.4, "PBE0-D3(BJ)": -15.5, "r²SCAN-D4": -15.5, "ωB97M(2)": -27.4, "CCSD(T)": -21.7}, "spread_across_methods_in_powers_of_ten": 11.9, "in_ωB97M-V": {"set_by": "the saddle", "ΔH_kJ_per_mol": 237, "log10_of_the_prefactor_of_exp(−ΔH/RT)_per_s": 4.2}}, "400 °C": {"log10_of_the_rate_per_s": {"ωB97M-V": -14.2, "PBE0-D3(BJ)": -12.5, "r²SCAN-D4": -12.5, "ωB97M(2)": -22.7, "CCSD(T)": -17.8}, "spread_across_methods_in_powers_of_ten": 10.2, "in_ωB97M-V": {"set_by": "the saddle", "ΔH_kJ_per_mol": 239, "log10_of_the_prefactor_of_exp(−ΔH/RT)_per_s": 4.3}}}, "species": [{"species": "FeCp2", "name": "bis(cyclopentadienyl)iron", "formula": "C10H10Fe", "spin": "singlet", "spins_tried": ["singlet", "triplet", "quintet"], "starts_relaxed": {"by the learned potential": 74, "by DFT, until clearly higher": 3}, "in_PBE0-D3(BJ)": {"bonds_to_the_centre": [{"ligand": "Cp", "count": 2, "binds": "by 5 of its 5 possible donor atoms", "distances_Å": {"Fe–C": [2.036, 2.036, 2.036, 2.036, 2.036]}, "sum_of_those_bonds'_orders": 1.66, "ligand's_intrinsic_charge_e": -0.4}], "angles_degrees": {"Cp–Fe–Cp": [180]}, "centre's_charge_e": {"intrinsic": 0.8, "Bader": 0.79}, "dipole_moment_D": 0.0, "highest_filled_level_eV": -5.87, "orbital_gap_eV": 5.73, "zero_point_energy_kJ_per_mol": 448.4, "entropy_at_298_K_J_per_mol_K": 355, "strongest_harmonic_infrared_bands_[cm⁻¹,km/mol]": [[492, 24], [515, 56], [842, 80], [1033, 38], [3259, 30]], "atoms_Å": "Fe 0.000 0.000 0.000; C -1.114 1.314 -1.085; C -0.891 0.123 -1.826; C 0.511 -0.048 -1.970; C 1.156 1.036 -1.317; C 0.151 1.878 -0.770; H -2.074 1.705 -0.786; H -1.653 -0.548 -2.189; H 1.001 -0.874 -2.462; H 2.221 1.178 -1.227; H 0.320 2.772 -0.191; C 0.575 -1.775 0.815; C -0.825 -1.590 0.966; C -1.033 -0.398 1.708; C 0.238 0.155 2.016; C 1.232 -0.696 1.463; H 1.053 -2.577 0.276; H -1.596 -2.228 0.562; H -1.989 0.030 1.967; H 0.417 1.076 2.548; H 2.298 -0.535 1.503"}}, {"species": "NH3", "name": "ammonia", "formula": "H3N", "smiles": "N", "spin": "singlet"}, {"species": "FeCp(NH2)", "name": "amido(cyclopentadienyl)iron", "formula": "C5H7FeN", "spin": "quintet", "⟨S²⟩_in_ωB97M-V": 6.014, "spins_tried": ["singlet", "triplet", "quintet"], "electronic_energies_of_other_low_spins_over_this_one_kJ_per_mol": {"triplet": {"ωB97M-V": 69.6, "PBE0-D3(BJ)": 81.1, "r²SCAN-D4": 49.2, "ωB97M(2)": 22.7}}, "starts_relaxed": {"by the learned potential": 46, "by DFT, until clearly higher": 4}, "in_PBE0-D3(BJ)": {"bonds_to_the_centre": [{"ligand": "Cp", "count": 1, "binds": "by 5 of its 5 possible donor atoms", "distances_Å": {"Fe–C": [2.204, 2.238, 2.246, 2.313, 2.319]}, "sum_of_those_bonds'_orders": 0.78, "ligand's_intrinsic_charge_e": -0.72}, {"ligand": "NH2", "count": 1, "distances_Å": {"Fe–N": 1.849}, "bond_order": 0.78, "relaxed_force_constant_N_per_m": 321, "ligand's_intrinsic_charge_e": -0.56}], "angles_degrees": {"Cp–Fe–N": [175]}, "centre's_charge_e": {"intrinsic": 1.28, "Bader": 1.17}, "centre's_intrinsic_spin_population": 3.66, "dipole_moment_D": 0.15, "highest_filled_level_eV": -5.62, "orbital_gap_eV": 3.95, "zero_point_energy_kJ_per_mol": 280.8, "entropy_at_298_K_J_per_mol_K": 389, "strongest_harmonic_infrared_bands_[cm⁻¹,km/mol]": [[198, 127], [582, 24], [666, 114], [799, 164], [1027, 45]], "atoms_Å": "Fe 0.000 0.000 0.000; C 0.088 1.931 -1.128; C -1.162 1.358 -1.468; C -1.932 1.249 -0.291; C -1.164 1.752 0.788; C 0.086 2.185 0.270; H 0.888 2.161 -1.815; H -1.465 1.041 -2.454; H -2.925 0.832 -0.219; H -1.483 1.819 1.817; H 0.882 2.648 0.833; N 0.671 -1.700 0.279; H 0.461 -2.290 1.069; H 1.353 -2.161 -0.303"}}, {"species": "CpH", "name": "cyclopentadiene", "formula": "C5H6", "smiles": "C1=CCC=C1", "spin": "singlet"}], "notes_on_the_results": {"doubts": ["ωB97M-V's reaction energy is 72 kJ/mol below CCSD(T)'s 242 (both electronic), so the main value is unsure.", "The reaction energy by ωB97M(2) lies 153 kJ/mol outside the range of ωB97M-V, PBE0-D3(BJ) and r²SCAN-D4. Either side may be wrong, as where one determinant describes a species badly.", "ωB97M-V's barrier is 47 kJ/mol below CCSD(T)'s 294 (both electronic), so the main value is unsure.", "The barrier by ωB97M(2) lies 109 kJ/mol outside the range of ωB97M-V, PBE0-D3(BJ) and r²SCAN-D4. Either side may be wrong, as where one determinant describes a species badly.", "In ωB97M-V, the saddle is a mixture of spins (⟨S²⟩ is 0.76, against 0.00 for a pure singlet), and its energy isn't corrected for that.", "CCSD(T) is unsure for FeCp2, whose T1 diagnostic is 0.045.", "CCSD(T) is unsure for the saddle, whose T1 diagnostic is 0.062."]}, "run_times": ["search over shapes, conformers and spins, with the learned potential OrbMol-v2, 4 runs (4 to 21 atoms): 11 to 217 s each on 4 vCPUs (AMD EPYC, Intel Xeon).", "PBE0-D3(BJ) relaxations and vibrations, in the DFT code, 2 runs (14 to 21 atoms): 728 to 1,104 s each on 8 vCPUs (AMD EPYC).", "single points in four functionals, with PBE0's charges and bond orders, in the DFT code, 4 runs (14 to 21 atoms): 364 to 1,545 s each on 8 vCPUs (AMD EPYC, Intel Xeon).", "PBE0-D3(BJ) relaxation along soft imaginary modes, and vibrations, in the DFT code (21 atoms): 861 s on 8 vCPUs (Intel Xeon).", "PBE0-D3(BJ) relaxations and vibrations, in the DFT code, 2 runs (4 to 11 atoms): 7 to 23 s each on 4 vCPUs (AMD EPYC).", "single points in four functionals, with PBE0's charges and bond orders, in the DFT code, 2 runs (4 to 11 atoms): 15 to 40 s each on 4 vCPUs (AMD EPYC).", "CCSD(T) in a triple-zeta basis, and MP2 in a quadruple-zeta one, in the DFT code (21 atoms): 33 s on one H100.", "CCSD(T) in a triple-zeta basis, and MP2 in a quadruple-zeta one, in the DFT code (4 atoms): 3 s on 4 vCPUs (AMD EPYC).", "CCSD(T) in a triple-zeta basis, and MP2 in a quadruple-zeta one, in the DFT code (14 atoms): 2,631 s on 16 vCPUs (AMD EPYC).", "CCSD(T) in a triple-zeta basis, and MP2 in a quadruple-zeta one, in the DFT code (11 atoms): 24 s on 8 vCPUs (AMD EPYC).", "search for the saddle point, with the learned potential OrbMol-v2 (25 atoms): 708 s on 4 vCPUs (AMD EPYC).", "PBE0-D3(BJ) saddle search and vibrations, in the DFT code (25 atoms): 1,963 s on 16 vCPUs (AMD EPYC).", "single points in four functionals, with PBE0's charges and bond orders, in the DFT code (25 atoms): 700 s on 16 vCPUs (AMD EPYC).", "CCSD(T) in a triple-zeta basis, and MP2 in a quadruple-zeta one, in the DFT code (25 atoms): 76 s on one H200."]}